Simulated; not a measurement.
{"material": "amorphous SiO₂/largely crystalline HfO₂ with an oxide layer of 50% Mg and 50% Y", "family": "dipole layers between amorphous silica and largely crystalline hafnia", "design": {"dopant": "Mg", "codopant": "Y", "share": 50}, "added_cations_1e14_per_cm2": {"Mg": 3.63, "Y": 3.63}, "method": "Learned potentials made this structure. NEP89 quenched the two films, and PET-MAD relaxed them, and then, with every mass set to 25 u, melted the middle of the stack at 5000 K, held it at 3200 K for 4.5 ps, cooled it to 1400 K in 9 ps and then to 100 K, and relaxed it. r²SCAN at 500 eV (PAW, Γ point, dipole correction) then relaxed it for up to 12 steps, towards 0.12 eV/Å. Atoms tagged 0 stayed where the potentials put them, and those tagged 2 moved as one body. The undoped stacks' and crystalline oxides' values were calculated beforehand in the DFT code, with the same PAW files. A threshold shift is the vacuum step of a blank, which is the same stack with a layer of HfO₂, less this stack's.", "check_against_measurements": "This method missed its check: for six elements, differences between mean shifts were 0.32 V off, where 0.25 was allowed and predicting no change gives 0.44. That supports a large change's direction, and not its size. The other quantities are unchecked. Measured with Y alone, in other stacks: −0.14 V for 0.1 nm of its oxide, and −0.22 V for 0.7 nm (Zheng et al., IEEE Transactions on Electron Devices, 2022).", "limits": "There is no silicon channel, gate metal or fixed charge, and the layer was put at the interface by hand. The potentials have no explicit long-range electrostatics. PET-MAD's energies favour large dipoles more than r²SCAN's do, so it probably exaggerates differences between layers. The slab's free faces can set its gap. The melt's height is fixed by an assumed volume for each oxide, which the added thickness mostly repeats.", "note": "This is one small glass. Its step scatters from glass to glass by 0.6 to 1.2 V, depending on the layer, so only the mean of many is a prediction. A state's shares are as the DFT code divides it among the atoms, and another division would give other shares.", "zero_of_the_shifts": "The blank only adds HfO₂ to HfO₂, which should shift nothing, yet its vacuum step lies 0.26 ± 0.05 V from that of the stack with no layer, for an unknown cause. So the zero of these shifts is unsure by about that much, and those from the blank were mostly more negative than the measured ones.", "threshold_shift_of_all_cells_V": {"mean": -0.422, "standard_error": 0.072, "cells": 128, "mean_from_the_stack_with_no_layer": -0.158}, "r2SCAN": {"vacuum_step_hafnia_less_silica_eV": -1.0, "slab_gap_eV": 4.414, "highest_filled_state_shares": {"O": 0.95, "Si": 0.0, "Hf": 0.04, "Mg": 0.0, "Y": 0.0}, "lowest_empty_state_shares": {"O": 0.57, "Si": 0.04, "Hf": 0.11, "Mg": 0.12, "Y": 0.16}, "threshold_shift_V": -0.618, "largest_force_left_eV_per_angstrom": 0.095, "dopants": {"Mg": {"effective_coordination_number": 3.96, "oxygen_bond_angstrom": 2.016, "share_of_its_oxygens_on_Si": 0.43, "share_of_its_oxygens_on_Hf": 0.43}, "Y": {"effective_coordination_number": 5.09, "oxygen_bond_angstrom": 2.256, "share_of_its_oxygens_on_Si": 0.32, "share_of_its_oxygens_on_Hf": 0.58}}, "Si_O_Si_bridges": 45, "oxygens_on_one_Si": 6, "O_O_bonds": 0}, "structure_from_the_learned_potentials": {"cell_angstrom": [10.5, 10.5, 28.0], "elements": "O O O O Si O Si O O O O O Si O O Si Si Si O Si Si O O O Si O Si O O Si O O O Si O O O O O Si Si O O Si O O O O O Si Si O O O O O O Si Si O Si O O O Si Si O O Si O O Si O O Hf Hf O O O O O O O O O Hf Hf O Hf O Hf Hf Hf Hf O O Hf O Hf O O O O O O O O Hf Hf O Hf Hf Hf O O O Hf O O O O O O Hf O Hf O O O O O O Hf Hf O O O Hf O O O O Hf Hf Mg Y O Mg Y Y Y O Mg O O O O O Mg O O O", "tags": "101100001101111010111001000011101101111100010001011101000000111001010010112112121122211212111222212212111212222211222221211211111212212111122212111111111111111111", "positions_angstrom": [[4.479, 7.708, 10.187], [8.443, 6.073, 7.559], [3.772, 8.998, 15.486], [6.12, 0.72, 11.818], [9.724, 2.888, 8.04], [2.887, 0.908, 7.744], [4.263, 3.494, 6.712], [10.034, 6.24, 5.549], [1.021, 9.48, 9.588], [2.597, 9.753, 11.934], [4.219, 4.968, 6.045], [9.819, 6.566, 9.998], [3.514, 1.778, 8.974], [5.945, 6.029, 11.529], [1.891, 7.143, 9.774], [7.697, 0.242, 5.57], [2.424, 2.224, 11.695], [8.454, 5.959, 5.925], [8.444, 0.004, 11.098], [2.524, 4.926, 11.726], [5.29, 7.494, 11.612], [3.634, 6.554, 7.907], [2.22, 6.694, 5.743], [0.314, 0.556, 11.473], [1.938, 1.7, 6.658], [7.77, 4.581, 5.335], [6.352, 8.117, 5.829], [4.83, 7.526, 5.685], [7.701, 5.047, 9.848], [5.362, 1.991, 11.154], [7.946, 4.779, 12.536], [3.028, 2.708, 5.956], [8.919, 8.826, 8.774], [8.973, 5.55, 9.01], [8.655, 2.882, 6.852], [9.392, 1.966, 9.461], [6.477, 8.627, 11.749], [10.074, 5.04, 15.174], [2.44, 1.546, 10.186], [9.408, 1.325, 10.995], [7.491, 9.409, 8.213], [9.236, 10.458, 5.126], [0.541, 7.594, 7.644], [1.202, 9.746, 11.162], [6.641, 9.567, 5.097], [3.904, 3.24, 8.304], [10.012, 4.357, 8.675], [6.596, 9.847, 9.47], [6.643, 8.289, 7.412], [3.424, 6.677, 9.511], [6.973, 4.807, 11.297], [4.278, 7.589, 12.865], [7.672, 0.173, 7.204], [0.502, 8.312, 11.718], [0.144, 10.117, 7.411], [0.609, 8.67, 5.242], [5.844, 3.1, 6.541], [0.024, 8.908, 8.492], [0.727, 7.261, 6.043], [7.322, 1.73, 5.017], [0.654, 6.95, 10.792], [1.734, 3.61, 11.247], [3.474, 5.342, 10.458], [1.306, 0.767, 5.486], [0.179, 10.134, 5.781], [6.906, 10.017, 11.042], [0.671, 2.4, 7.459], [9.277, 2.205, 12.34], [3.73, 6.478, 6.31], [7.495, 7.1, 5.283], [4.938, 1.463, 9.68], [7.357, 3.101, 5.924], [7.606, 5.136, 18.587], [10.376, 1.722, 19.193], [7.536, 7.111, 22.554], [1.057, 3.751, 18.744], [2.673, 7.168, 17.298], [8.684, 1.861, 22.982], [5.163, 5.394, 19.335], [9.01, 3.612, 21.169], [9.892, 3.583, 17.486], [0.067, 7.407, 17.174], [3.434, 5.357, 22.98], [1.036, 3.608, 20.977], [0.997, 8.86, 22.935], [1.344, 0.183, 18.855], [9.304, 1.569, 17.241], [8.685, 8.859, 22.983], [6.407, 3.573, 18.921], [6.284, 3.613, 20.97], [3.989, 8.878, 17.65], [3.95, 1.71, 17.459], [1.25, 7.085, 18.886], [7.536, 3.611, 22.556], [3.44, 8.864, 22.979], [6.243, 8.862, 22.924], [4.876, 8.863, 21.449], [4.134, 5.365, 15.604], [10.127, 8.862, 21.46], [3.439, 1.862, 22.978], [5.223, 0.096, 17.387], [3.755, 3.611, 21.162], [8.013, 10.411, 17.276], [4.994, 3.608, 17.467], [2.666, 0.062, 17.188], [3.76, 7.112, 21.169], [2.413, 5.381, 19.183], [4.875, 1.863, 21.449], [7.539, 0.11, 22.556], [0.995, 1.863, 22.937], [10.127, 1.862, 21.461], [2.289, 3.61, 22.559], [6.596, 0.107, 18.834], [0.052, 10.343, 17.26], [9.008, 7.114, 21.164], [6.239, 5.362, 22.926], [2.289, 7.111, 22.56], [6.286, 7.11, 20.968], [1.038, 7.114, 20.976], [7.607, 2.038, 18.442], [3.759, 0.114, 21.162], [2.418, 8.9, 19.05], [7.444, 4.259, 15.785], [2.294, 0.111, 22.561], [10.383, 8.833, 19.382], [6.597, 7.011, 18.806], [3.137, 4.722, 13.16], [1.836, 1.865, 13.151], [5.167, 1.789, 19.318], [0.991, 5.366, 22.928], [5.188, 7.144, 17.398], [8.681, 5.364, 22.979], [4.873, 5.361, 21.451], [3.81, 5.447, 17.682], [6.243, 1.864, 22.923], [5.184, 8.903, 19.321], [10.395, 5.468, 19.268], [8.868, 5.269, 16.838], [7.654, 8.78, 19.2], [9.012, 0.111, 21.17], [1.038, 0.11, 20.98], [6.287, 0.11, 20.97], [9.107, 8.773, 17.807], [10.123, 5.364, 21.455], [2.298, 7.971, 12.856], [3.302, 0.418, 14.133], [1.281, 10.1, 14.344], [0.102, 1.049, 13.684], [8.809, 3.635, 14.07], [1.888, 4.992, 14.963], [1.457, 8.709, 15.897], [2.019, 7.096, 14.544], [4.1, 7.16, 14.81], [9.529, 1.801, 15.251], [7.99, 7.165, 17.185], [2.181, 4.145, 17.03], [4.038, 2.162, 12.098], [1.276, 6.001, 11.945], [5.343, 3.82, 15.527], [6.193, 3.36, 11.142], [2.377, 2.023, 18.766], [4.166, 2.049, 15.457]]}, "structure_after_r2SCAN": {"cell_angstrom": [10.5, 10.5, 28.0], "elements": "O O O O Si O Si O O O O O Si O O Si Si Si O Si Si O O O Si O Si O O Si O O O Si O O O O O Si Si O O Si O O O O O Si Si O O O O O O Si Si O Si O O O Si Si O O Si O O Si O O Hf Hf O O O O O O O O O Hf Hf O Hf O Hf Hf Hf Hf O O Hf O Hf O O O O O O O O Hf Hf O Hf Hf Hf O O O Hf O O O O O O Hf O Hf O O O O O O Hf Hf O O O Hf O O O O Hf Hf Mg Y O Mg Y Y Y O Mg O O O O O Mg O O O", "tags": "101100001101111010111001000011101101111100010001011101000000111001010010112112121122211212111222212212111212222211222221211211111212212111122212111111111111111111", "positions_angstrom": [[4.565, 7.749, 10.111], [8.443, 6.073, 7.559], [3.961, 9.073, 15.301], [6.139, 0.693, 11.795], [9.724, 2.888, 8.04], [2.887, 0.908, 7.744], [4.263, 3.494, 6.712], [10.034, 6.24, 5.549], [0.998, 9.506, 9.58], [2.682, 9.795, 11.819], [4.219, 4.968, 6.045], [9.88, 6.59, 9.98], [3.525, 1.773, 8.962], [5.958, 6.014, 11.437], [1.954, 7.229, 9.8], [7.697, 0.242, 5.57], [2.468, 2.255, 11.664], [8.454, 5.959, 5.925], [8.492, 0.024, 11.095], [2.586, 4.944, 11.648], [5.377, 7.502, 11.525], [3.634, 6.554, 7.907], [2.22, 6.694, 5.743], [0.353, 0.571, 11.474], [1.938, 1.7, 6.658], [7.77, 4.581, 5.335], [6.352, 8.117, 5.829], [4.83, 7.526, 5.685], [7.77, 5.043, 9.881], [5.395, 1.962, 11.106], [7.844, 4.739, 12.604], [3.028, 2.708, 5.956], [8.916, 8.819, 8.766], [9.004, 5.567, 9.01], [8.655, 2.882, 6.852], [9.401, 1.951, 9.427], [6.602, 8.59, 11.691], [10.319, 5.119, 15.066], [2.456, 1.554, 10.169], [9.45, 1.348, 10.97], [7.491, 9.409, 8.213], [9.236, 10.458, 5.126], [0.541, 7.594, 7.644], [1.246, 9.768, 11.14], [6.641, 9.567, 5.097], [3.904, 3.24, 8.304], [10.012, 4.357, 8.675], [6.616, 9.881, 9.464], [6.643, 8.289, 7.412], [3.466, 6.732, 9.494], [6.976, 4.779, 11.288], [4.368, 7.635, 12.763], [7.672, 0.173, 7.204], [0.562, 8.337, 11.726], [0.144, 10.117, 7.411], [0.609, 8.67, 5.242], [5.844, 3.1, 6.541], [0.024, 8.908, 8.492], [0.727, 7.261, 6.043], [7.322, 1.73, 5.017], [0.707, 6.979, 10.798], [1.791, 3.632, 11.172], [3.517, 5.376, 10.388], [1.306, 0.767, 5.486], [0.179, 10.134, 5.781], [6.969, 10.014, 11.027], [0.671, 2.4, 7.459], [9.334, 2.275, 12.267], [3.73, 6.478, 6.31], [7.495, 7.1, 5.283], [4.953, 1.433, 9.641], [7.357, 3.101, 5.924], [7.876, 5.236, 18.477], [10.628, 1.774, 19.016], [7.803, 7.176, 22.356], [1.332, 3.785, 18.574], [2.903, 7.213, 17.12], [8.95, 1.927, 22.783], [5.413, 5.474, 19.132], [9.277, 3.678, 20.97], [10.178, 3.625, 17.333], [0.256, 7.409, 17.006], [3.7, 5.423, 22.781], [1.303, 3.674, 20.778], [1.264, 8.926, 22.736], [1.589, 0.245, 18.66], [9.532, 1.637, 17.107], [8.952, 8.925, 22.784], [6.681, 3.667, 18.721], [6.551, 3.679, 20.771], [4.23, 8.963, 17.442], [4.187, 1.806, 17.298], [1.494, 7.133, 18.699], [7.803, 3.677, 22.357], [3.706, 8.93, 22.78], [6.51, 8.928, 22.725], [5.142, 8.929, 21.25], [4.362, 5.418, 15.435], [10.394, 8.927, 21.261], [3.705, 1.927, 22.78], [5.451, 0.178, 17.192], [4.022, 3.677, 20.963], [8.234, 10.478, 17.109], [5.254, 3.683, 17.284], [2.891, 0.173, 16.97], [4.026, 7.177, 20.97], [2.657, 5.433, 18.998], [5.142, 1.929, 21.25], [7.806, 0.175, 22.357], [1.261, 1.928, 22.738], [10.394, 1.928, 21.262], [2.556, 3.675, 22.36], [6.825, 0.184, 18.643], [0.277, 10.398, 17.083], [9.275, 7.18, 20.965], [6.505, 5.428, 22.728], [2.556, 7.177, 22.361], [6.552, 7.175, 20.769], [1.304, 7.18, 20.777], [7.862, 2.103, 18.296], [4.025, 0.179, 20.964], [2.666, 8.977, 18.817], [7.734, 4.319, 15.766], [2.56, 0.176, 22.362], [10.643, 8.89, 19.185], [6.824, 7.104, 18.613], [3.268, 4.703, 13.039], [1.895, 1.935, 13.131], [5.421, 1.867, 19.12], [1.258, 5.431, 22.729], [5.418, 7.23, 17.18], [8.948, 5.429, 22.78], [5.139, 5.426, 21.252], [4.063, 5.51, 17.502], [6.51, 1.93, 22.724], [5.436, 8.964, 19.111], [10.629, 5.536, 19.037], [9.205, 5.388, 16.786], [7.902, 8.863, 19.042], [9.278, 0.177, 20.971], [1.304, 0.176, 20.781], [6.553, 0.176, 20.771], [9.323, 8.847, 17.648], [10.39, 5.43, 21.256], [2.428, 8.073, 12.806], [3.451, 0.508, 14.068], [1.423, 10.082, 14.193], [0.209, 1.039, 13.607], [9.013, 3.718, 14.025], [2.093, 5.01, 14.845], [1.644, 8.739, 15.767], [2.204, 7.122, 14.445], [4.289, 7.219, 14.691], [9.711, 1.858, 15.131], [8.206, 7.249, 17.033], [2.47, 4.134, 16.875], [4.08, 2.139, 12.055], [1.328, 5.993, 11.914], [5.594, 3.893, 15.348], [6.216, 3.332, 11.064], [2.631, 2.075, 18.631], [4.403, 2.124, 15.292]]}, "run_times": ["melt and quench of 2 cells with the learned potential PET-MAD, 64 runs (162 atoms): 3,751 to 5,517 s each on 4 vCPUs (AMD EPYC).", "r²SCAN relaxation, 128 runs (162 atoms): 134 to 1,151 s each on 16 vCPUs (AMD EPYC, Intel Xeon).", "HSE06 single point, 4 runs (162 atoms): 426 to 586 s each on 16 vCPUs (AMD EPYC)."]}